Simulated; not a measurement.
{"formula": "Cu4GaTe5", "space_group": "R3m", "property": "electric field gradients and quadrupole couplings", "method": {"name": "r²SCAN+rVV10", "program": "dft", "known_error": "In our tests on 74 crystals, 83 quadrupole couplings of various elements lay typically 10% from the measured ones, and within 25% four times in five, though small ones can be far off."}, "notes": ["The gradients are for atoms at rest. Vzz is the tensor's principal value of largest size. A coupling is the size of eQVzz/h, for the isotope's tabulated quadrupole moment Q (Stone, IAEA, INDC(NDS)-0833, 2021). A site's number counts its element's sites in the structure's order.", "Spin–orbit coupling is left out, which can move the gradients at and beside Te. In our tests it moved some heavy elements' by next to nothing, and Bi's in Bi₂Se₃ by over half."], "caution": "Some of these results are doubtful; see the notes after them.", "values": {"sites": {"Cu1": {"Vzz_1e21_V_per_m2": 0.81, "asymmetry": 0.0, "Vzz_axis": "along c (towards a neighbouring Te)", "isotope": "63Cu", "quadrupole_coupling_size_MHz": 4.33, "highest_NQR_line_MHz": 2.16}, "Cu2": {"Vzz_1e21_V_per_m2": 0.7, "asymmetry": 0.0, "Vzz_axis": "along c (towards a neighbouring Te)", "isotope": "63Cu", "quadrupole_coupling_size_MHz": 3.72, "highest_NQR_line_MHz": 1.86}, "Cu3": {"Vzz_1e21_V_per_m2": -0.48, "asymmetry": 0.0, "Vzz_axis": "along c (towards a neighbouring Te)", "isotope": "63Cu", "quadrupole_coupling_size_MHz": 2.53, "highest_NQR_line_MHz": 1.26}, "Cu4": {"Vzz_1e21_V_per_m2": 0.81, "asymmetry": 0.0, "Vzz_axis": "along c (towards a neighbouring Te)", "isotope": "63Cu", "quadrupole_coupling_size_MHz": 4.3, "highest_NQR_line_MHz": 2.15}, "Ga": {"Vzz_1e21_V_per_m2": -5.27, "asymmetry": 0.0, "isotope": "69Ga", "quadrupole_coupling_size_MHz": 21.8, "highest_NQR_line_MHz": 10.9}, "Te1": {"Vzz_1e21_V_per_m2": -4.22, "asymmetry": 0.0}, "Te2": {"Vzz_1e21_V_per_m2": -3.56, "asymmetry": 0.0}, "Te3": {"Vzz_1e21_V_per_m2": 36.7, "asymmetry": 0.0}, "Te4": {"Vzz_1e21_V_per_m2": 2.46, "asymmetry": 0.0}, "Te5": {"Vzz_1e21_V_per_m2": -12.7, "asymmetry": 0.0}}}, "structure": {"cell": {"a": 4.156, "c": 51.036}, "sites": [["Cu", "3a", 0, 0, 0], ["Cu", "3a", 0, 0, 0.1946], ["Cu", "3a", 0, 0, 0.3979], ["Cu", "3a", 0, 0, 0.7965], ["Ga", "3a", 0, 0, 0.5921], ["Te", "3a", 0, 0, 0.145], ["Te", "3a", 0, 0, 0.3485], ["Te", "3a", 0, 0, 0.5419], ["Te", "3a", 0, 0, 0.747], ["Te", "3a", 0, 0, 0.9493]], "relaxed_in": "r²SCAN+rVV10", "starting_structure": "a calculated one from the Alexandria database"}, "ground_state": {"method": "r²SCAN+rVV10", "program": "dft", "energy_above_hull_meV_per_atom": 50, "magnetic_order": "none"}, "notes_on_the_results": {"notes": ["At Cu2, a coarser mesh of k-points changes the gradient by 9%.", "At Cu3, a coarser mesh of k-points changes the gradient by 24%.", "By Löwdin's projections, Cu1's d orbitals hold 9.75 electrons, and dxy + dx²−y² − (dxz + dyz)/2 − dz² is −0.05, with z along the axis of Vzz; Cu2's d orbitals hold 9.76 electrons, and dxy + dx²−y² − (dxz + dyz)/2 − dz² is +0.01, with z along the axis of Vzz; Cu4's d orbitals hold 9.70 electrons, and dxy + dx²−y² − (dxz + dyz)/2 − dz² is +0.01, with z along the axis of Vzz. These counts move charge from anions to cations, so they compare only between sites with like neighbours, and to about 0.03 electron. A positive imbalance makes Vzz more positive, but uneven p orbitals, which aren't counted, often outweigh it.", "At Ga, Te1, Te2, Te3, Te4 and Te5, a coarser mesh of k-points may change the gradient by up to a quarter, or by 0.04 × 10²¹ V/m² where it is small."]}, "run_times": {"this_property": ["r²SCAN+rVV10 single point with electric field gradients, 2 runs (10 atoms): 23 s (675 k-points) and 56 s (1,600 k-points) on 16 vCPUs.", "r²SCAN+rVV10 single point (10 atoms, 361 k-points): 81 s on 4 vCPUs (Intel Xeon).", "Together these used 26 vCPU-minutes."]}}